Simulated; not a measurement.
{"formula": "C20H40Cl2CoN8O6", "space_group": "P-1", "property": "effective masses", "method": {"name": "r²SCAN+rVV10 without spin–orbit coupling or phonons, as the bare bands' conductivity masses, averaged over each edge's carriers at 300 K", "program": "The DFT code and BoltzTraP2 26.3.1", "known_error": "We have no test on magnets or on bands as narrow as its electrons' and holes', whose masses depend strongly on the functional, and whose real carriers often hop as small polarons."}, "notes": ["A carrier's mass is the harmonic mean over directions.", "The distance to the next band is the least at one k-point, among the states within 0.1 eV of the edge.", "A density-of-states mass is that of one band with both spins which would hold as many carriers.", "The moments are held in their order, which a real crystal may have lost at 300 K. Another order, even of nearly the same energy, can halve or double a heavy mass.", "Values are capped at 50 mₑ. A heavier mass is only rough, and the interpolation's noise can make it far too light.", "Coordinates of k are in the reciprocal axes of the conventional cell.", "The remaining notes are on the crystal's structure and ground state.", "Without a U, the gap in r²SCAN+rVV10 of a compound with moments on an open d shell can be several times too narrow.", "r²SCAN+rVV10 can choose the wrong magnetic order, or give one to a crystal that really has none."], "caution": "Some of these results are doubtful; see the notes after them.", "structure": {"cell": {"a": 7.763, "b": 9.813, "c": 10.168, "alpha": 115.2, "beta": 90.61, "gamma": 95.24}, "sites": [["N", "2i", 0.0724, 0.033, 0.2123], ["N", "2i", 0.1773, 0.9941, 0.394], ["N", "2i", 0.2362, 0.9199, 0.9133], ["N", "2i", 0.4273, 0.7667, 0.7919], ["H", "2i", 0.0172, 0.4516, 0.7614], ["H", "2i", 0.0442, 0.2693, 0.3366], ["H", "2i", 0.085, 0.3233, 0.1281], ["H", "2i", 0.1391, 0.2552, 0.9678], ["H", "2i", 0.1427, 0.8146, 0.1797], ["H", "2i", 0.1819, 0.5525, 0.2303], ["H", "2i", 0.1774, 0.2185, 0.5644], ["H", "2i", 0.2128, 0.6872, 0.879], ["H", "2i", 0.197, 0.8004, 0.4241], ["H", "2i", 0.2251, 0.9714, 0.5843], ["H", "2i", 0.3161, 0.5454, 0.0433], ["H", "2i", 0.3203, 0.5573, 0.524], ["H", "2i", 0.3575, 0.1175, 0.8968], ["H", "2i", 0.3571, 0.352, 0.2682], ["H", "2i", 0.4035, 0.0763, 0.2535], ["H", "2i", 0.4655, 0.6312, 0.1592], ["H", "2i", 0.4507, 0.5428, 0.7442], ["H", "2i", 0.4815, 0.8786, 0.3422], ["H", "2i", 0.5128, 0.6606, 0.5124], ["H", "2i", 0.4981, 0.8431, 0.4963], ["Co", "1a", 0, 0, 0], ["C", "2i", 0.0847, 0.1669, 0.3364], ["C", "2i", 0.1294, 0.9313, 0.2507], ["C", "2i", 0.1505, 0.1446, 0.4502], ["C", "2i", 0.2572, 0.917, 0.4704], ["C", "2i", 0.2807, 0.7804, 0.8647], ["C", "2i", 0.3601, 0.999, 0.8697], ["C", "2i", 0.4525, 0.9217, 0.4572], ["C", "2i", 0.4612, 0.5729, 0.5451], ["C", "2i", 0.4791, 0.905, 0.7942], ["C", "2i", 0.503, 0.6269, 0.7074], ["O", "2i", 0.0819, 0.5057, 0.2605], ["O", "2i", 0.0995, 0.2263, 0.0441], ["O", "2i", 0.34, 0.622, 0.1436], ["Cl", "2i", 0.243, 0.3645, 0.8322]], "relaxed_in": "r²SCAN+rVV10", "starting_structure": "a measured one from the Crystallography Open Database"}, "values": {"electron_mass_mₑ": "over 50", "electron_masses_by_direction_mₑ": {"at 10° from a": "over 50", "at 10° from c": "over 50", "at 2° from the normal to the ac plane": "over 50"}, "electron_mass_within_layers_mₑ": "over 50", "electron_density_of_states_mass_mₑ": 9.8, "effective_density_of_conduction_states_at_300_K_per_cm3": 7.6e+20, "conduction_bottom_at": "zone-boundary point k = (0, 0.5, 0)", "distance_to_the_next_conduction_band_of_its_spin_eV": 1.44, "distance_to_the_conduction_bottom_of_the_other_spin_eV": 1.77, "hole_mass_mₑ": "over 50", "hole_masses_by_direction_mₑ": {"at 9° from a": "over 50", "at 8° from the normal to the ab plane": "over 50", "at 11° from b": "over 50"}, "hole_mass_within_layers_mₑ": "over 50", "hole_density_of_states_mass_mₑ": 12, "effective_density_of_valence_states_at_300_K_per_cm3": 9.9e+20, "valence_top_at": "zone-boundary point k = (0, 0.5, −0.5)", "distance_to_the_next_valence_band_of_its_spin_eV": 0.2, "distance_to_the_valence_top_of_the_other_spin_eV": 0.24}, "ground_state": {"method": "r²SCAN+rVV10", "program": "dft", "energy_above_hull_meV_per_atom": 134, "magnetic_order": "ferromagnetic", "kind_of_order_is_decided_in_this_method": false}, "notes_on_the_results": {"notes": ["The conduction band comes within 0.02 eV of its bottom at Γ too.", "Electrons, whose edge lies at the zone-boundary point k = (0, 0.5, 0): 73 mₑ at 10° from a, 110 at 10° from c and 2600 at 2° from the normal to the ac plane, with a harmonic mean of 130. Within the layers the mass runs from 81 mₑ at 18° from [101] to 150 at 20° from [1−1−1], with a harmonic mean of 100. Their band comes within 0.02 eV of that edge at Γ, where the gap counts as direct. Their density-of-states mass, that of one band with both spins which would hold as many carriers as all their valleys do, is 9.76 mₑ. At the edge's own wavevector, the next band of its spin lies 1.46 eV higher. Among the states within 0.1 eV of the edge, that vertical distance falls to about 1.44 eV. The other spin's edge lies about 1.77 eV higher.", "The valence band comes within 0.02 eV of its top at Γ too.", "Holes, whose edge lies at the zone-boundary point k = (0, 0.5, −0.5): 170 mₑ at 9° from a, 700 at 8° from the normal to the ab plane and 2200 at 11° from b, with a harmonic mean of 380. Within the layers the mass runs from 200 mₑ at 19° from [1−10] to 710 at 8° from the normal to the ab plane, with a harmonic mean of 310. Their band comes within 0.02 eV of that edge at Γ, where the gap counts as direct. Their density-of-states mass, that of one band with both spins which would hold as many carriers as all their valleys do, is 11.6 mₑ. At the edge's own wavevector, the next band of its spin lies 0.21 eV lower. Among the states within 0.1 eV of the edge, that vertical distance falls to about 0.20 eV. The other spin's edge lies about 0.24 eV lower.", "HSE06 puts the valence top at zone-boundary point k = (0, 0.5, 0), so the holes' masses may differ from these.", "The gap of these bands, 1.78 eV, is well under HSE06's, 4.60, but HSE06 can overstate the gaps of such compounds, so either may be the nearer.", "The remaining notes are on the crystal's structure and ground state.", "Its volume ends 5% smaller than in the measured structure from which it began. The calculation leaves out thermal and zero-point expansion.", "The magnetic order is undecided, since the lowest states are too close to rank with confidence. The spins lie 7.8 Å or more apart and hardly couple, so they would be paramagnetic at all but the lowest temperatures.", "With one of its ions in another spin state, the crystal lies lower than in the state to which the values belong."]}, "run_times": {"this_property": ["r²SCAN+rVV10 single point with band energies, 4 runs (77 atoms, 64 k-points, spin-polarised): from 1.8 min (bands at 42 k-points) to 3.8 min (bands at 320 k-points) on 16 vCPUs (AMD EPYC), summing to 10 min.", "BoltzTraP2, band interpolation and Boltzmann transport (77 atoms, 4 bands, 42 irreducible k-points): 3 s on 4 vCPUs (AMD EPYC).", "Together these used 2.8 vCPU-hours."]}}